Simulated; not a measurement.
{"formula": "CaRu2PN", "space_group": "Cmcm", "property": "band gap", "method": {"name": "HSE06, without phonons or spin–orbit coupling", "program": "dft", "known_error": "In our tests HSE06 closed several narrow gaps, of up to 0.3 eV, and an optical one of 0.75 eV. A zero can also be false where the real crystal has a lower symmetry."}, "notes": ["The calculation keeps the crystal's symmetry, so it could miss a gap that needs orbitals or charges to order, or atoms to pair."], "structure": {"cell": {"a": 3.67, "b": 11.168, "c": 6.97}, "sites": [["Ca", "4c", 0, 0.46, 0.25], ["Ru", "8f", 0, 0.1639, 0.0513], ["P", "4c", 0, 0.7308, 0.25], ["N", "4a", 0, 0, 0]], "relaxed_in": "r²SCAN", "starting_structure": "a calculated one from the Alexandria database"}, "values": {"band_gap_eV": 0.0}, "ground_state": {"method": "r²SCAN", "program": "dft", "energy_above_hull_meV_per_atom": 107, "band_gap_eV": 0.0, "magnetic_order": "none"}, "run_times": {"this_property": ["HSE06 single point with band energies (10 atoms, 96 k-points, bands at 10 k-points): 19 s on 16 vCPUs (AMD EPYC).", "HSE06 single point (10 atoms, 96 k-points): 17 s on 16 vCPUs (AMD EPYC).", "Together these used 9.6 vCPU-minutes."]}}